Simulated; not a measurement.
{"material": "SnSe₂ on SnS₂", "family": "stacked monolayers of unlike semiconductors", "design": {"first": "SnS2", "second": "SnSe2"}, "what": "The band offsets of one monolayer on another. The barrier for an electron is the second sheet's conduction edge less the first's, and for a hole the first's valence edge less the second's. Where a sheet's two faces are of different elements, the one named last faces the other sheet. A polar sheet's free structure may be given either way up. No sheet's stability was tested. Structures are Cartesian, in Å.", "method": "Each free sheet is relaxed in r²SCAN+rVV10 within its structure type, after a rough relaxation in PBEsol. Its band edges against the vacuum are HSE06's, with r²SCAN's shift by spin–orbit coupling. A slightly strained common cell, relaxed in r²SCAN+rVV10, adds the dipole that joining makes. It stands for a twisted or incommensurate stack, on which the spacing and binding depend. The sheets' mixing of states and screening of each other are left out, as are excitons, and an alloy is one ordered cell. All is in VASP, without spin polarisation.", "check_against_measurements": {"summary": "No barrier for electrons was scored against a measurement in this family. Five between dichalcogenides of Mo, W or Pt were missed by 0.07 eV on average (Baranowski 2017, Li 2021, Catanzaro 2023, Zhao 2024, Zhang 2025). The one that was found for another sheet, from MoS₂ into BN, is converted from two measurements for holes that disagree (Xing 2020, Huberich 2026), and the calculation is 1.3 eV under their mean. The barrier for holes failed its check, mostly through doubtful measurements that it missed by up to 2.8 eV, as from WSe₂ into SnS₂ (Zribi 2019). It was 0.4 to 0.5 eV too small into BN from three dichalcogenides (Ulstrup 2019, Sushko 2020, Magorrian 2022), and 0.4 too large from MoSe₂ into PbI₂ (Xiao 2020). From WS₂ into GaS it is 0.97 eV, against 0.58 for stoichiometric GaS and 0.92 for a sulphur-poor film (Lu 2021). The least change below is a guess from those misses. No binding energy was checked.", "properties": {"barrier for electrons": {"bar": "unchecked", "least_change_taken_as_resolved": "0.6 eV"}}, "failed": {"barrier for holes": "an error in a change of 1.12 eV, against a bar of 0.35 and 1.07 for predicting no change, mostly through three doubtful measurements among nine"}}, "caution": "Some of these results are doubtful; see the notes after them.", "first": {"name": "SnS2", "formula": "SnS2", "structure_type": "octahedra, like CdI₂", "edges_against_the_facing_vacuum_eV": {"r2SCAN": {"valence": -7.094, "conduction": -5.125}, "HSE06": {"valence": -7.396, "conduction": -4.936}, "HSE06_with_spin_orbit_shift": {"valence": -7.391, "conduction": -4.934}}, "edges_in_this_cell's_zone": ["0.28 Å⁻¹ from Γ", "M"], "gap_eV": 2.457, "least_direct_gap_eV": 2.74, "vacuum_rise_from_far_to_facing_side_eV": 0.0, "before_relaxing": {"symbols": ["S", "Sn", "S"], "cell": [[3.4892, 0.0, 0.0], [-1.7446, 3.021736, 0.0], [0.0, 0.0, 16.753491]], "positions": [[-0.0, 2.014491, 7.0], [0.0, 0.0, 8.376745], [1.7446, 1.007245, 9.753491]]}, "relaxed": {"symbols": ["S", "Sn", "S"], "cell": [[3.656027, 0.0, 0.0], [-1.828014, 3.166213, 0.0], [0.0, 0.0, 16.933342]], "positions": [[-0.0, 2.110808, 7.0], [-0.0, 0.0, 8.466671], [1.828014, 1.055404, 9.933342]]}}, "second": {"name": "SnSe2", "formula": "SnSe2", "structure_type": "octahedra, like CdI₂", "edges_against_the_facing_vacuum_eV": {"r2SCAN": {"valence": -6.34, "conduction": -5.214}, "HSE06": {"valence": -6.574, "conduction": -5.08}, "HSE06_with_spin_orbit_shift": {"valence": -6.52, "conduction": -5.068}}, "edges_in_this_cell's_zone": ["Γ", "M"], "gap_eV": 1.452, "least_direct_gap_eV": 1.83, "vacuum_rise_from_far_to_facing_side_eV": -0.0, "before_relaxing": {"symbols": ["Se", "Sn", "Se"], "cell": [[3.7037, 0.0, 0.0], [-1.85185, 3.207498, 0.0], [0.0, 0.0, 16.922763]], "positions": [[-0.0, 2.138332, 7.0], [0.0, 0.0, 8.461381], [1.85185, 1.069166, 9.922763]]}, "relaxed": {"symbols": ["Se", "Sn", "Se"], "cell": [[3.819432, 0.0, 0.0], [-1.909716, 3.307725, 0.0], [0.0, 0.0, 17.158352]], "positions": [[-0.0, 2.20515, 7.0], [-0.0, 0.0, 8.579176], [1.909716, 1.102575, 10.158352]]}}, "alignment": "type I, with both carriers lowest in SnSe₂", "barriers_from_first_into_second_eV": {"electron": -0.135, "hole": -0.87}, "stack": {"principal_strains": [[0.0019, 0.0019], [-0.0018, -0.0018]], "spacing_A": 3.472, "rigid_binding_meV_per_A2": 12.2, "rise_of_second_sheet_by_the_dipole_eV": -0.0, "before_relaxing": {"symbols": ["S", "Sn", "S", "S", "Sn", "S", "S", "Sn", "S", "S", "Sn", "S", "S", "Sn", "S", "S", "Sn", "S", "S", "Sn", "S", "S", "Sn", "S", "S", "Sn", "S", "S", "Sn", "S", "S", "Sn", "S", "S", "Sn", "S", "S", "Sn", "S", "Se", "Sn", "Se", "Se", "Sn", "Se", "Se", "Sn", "Se", "Se", "Sn", "Se", "Se", "Sn", "Se", "Se", "Sn", "Se", "Se", "Sn", "Se", "Se", "Sn", "Se", "Se", "Sn", "Se", "Se", "Sn", "Se", "Se", "Sn", "Se", "Se", "Sn", "Se"], "cell": [[13.206471, 0.0, 0.0], [-6.603236, 11.437138, 0.0], [0.0, 0.0, 23.430694]], "positions": [[-1.523825, 9.091059, 7.0], [-3.047648, 10.557358, 8.466671], [-3.55559, 8.504538, 9.933342], [2.031763, 8.211279, 7.0], [0.50794, 9.677578, 8.466671], [-1e-06, 7.624758, 9.933342], [5.587352, 7.331499, 7.0], [4.063529, 8.797798, 8.466671], [3.555587, 6.744979, 9.933342], [9.14294, 6.451719, 7.0], [7.619117, 7.918019, 8.466671], [7.111175, 5.865199, 9.933342], [-0.507942, 5.571939, 7.0], [-2.031765, 7.038239, 8.466671], [-2.539707, 4.985419, 9.933342], [3.047646, 4.692159, 7.0], [1.523823, 6.158459, 8.466671], [1.015881, 4.105639, 9.933342], [6.603234, 3.81238, 7.0], [5.079411, 5.278679, 8.466671], [4.57147, 3.225859, 9.933342], [10.158823, 2.9326, 7.0], [8.635, 4.398899, 8.466671], [8.127058, 2.346079, 9.933342], [0.50794, 2.05282, 7.0], [-1.015883, 3.519119, 8.466671], [11.682646, 1.466299, 9.933342], [4.063529, 1.17304, 7.0], [2.539706, 2.63934, 8.466671], [2.031764, 0.58652, 9.933342], [7.619117, 0.29326, 7.0], [6.095294, 1.75956, 8.466671], [-1.015884, 11.143878, 9.933342], [4.571469, 10.850618, 7.0], [9.650882, 0.87978, 8.466671], [2.539704, 10.264098, 9.933342], [-5.079413, 9.970838, 7.0], [0.0, 0.0, 8.466671], [6.095293, 9.384318, 9.933342], [4.712156, 7.794759, 16.430694], [3.611617, 9.700948, 14.851518], [2.511078, 7.794759, 13.272342], [8.013774, 5.888569, 16.430694], [6.913235, 7.794759, 14.851518], [5.812696, 5.888569, 13.272342], [-1.891079, 7.794759, 16.430694], [-2.991619, 9.700948, 14.851518], [-4.092158, 7.794759, 13.272342], [1.410539, 5.888569, 16.430694], [0.309999, 7.794759, 14.851518], [-0.79054, 5.888569, 13.272342], [4.712156, 3.982379, 16.430694], [3.611617, 5.888569, 14.851518], [2.511078, 3.982379, 13.272342], [8.013774, 2.07619, 16.430694], [6.913235, 3.982379, 14.851518], [5.812696, 2.07619, 13.272342], [11.315392, 0.17, 16.430694], [10.214853, 2.07619, 14.851518], [9.114314, 0.17, 13.272342], [-1.891079, 3.982379, 16.430694], [-2.991618, 5.888569, 14.851518], [9.114313, 3.982379, 13.272342], [1.410539, 2.07619, 16.430694], [0.31, 3.982379, 14.851518], [-0.790539, 2.07619, 13.272342], [4.712157, 0.17, 16.430694], [3.611617, 2.07619, 14.851518], [2.511078, 0.17, 13.272342], [1.410538, 9.700948, 16.430694], [6.913235, 0.17, 14.851518], [-0.79054, 9.700948, 13.272342], [-5.192697, 9.700948, 16.430694], [0.31, 0.17, 14.851518], [5.812695, 9.700948, 13.272342]]}, "relaxed": {"symbols": ["S", "Sn", "S", "S", "Sn", "S", "S", "Sn", "S", "S", "Sn", "S", "S", "Sn", "S", "S", "Sn", "S", "S", "Sn", "S", "S", "Sn", "S", "S", "Sn", "S", "S", "Sn", "S", "S", "Sn", "S", "S", "Sn", "S", "S", "Sn", "S", "Se", "Sn", "Se", "Se", "Sn", "Se", "Se", "Sn", "Se", "Se", "Sn", "Se", "Se", "Sn", "Se", "Se", "Sn", "Se", "Se", "Sn", "Se", "Se", "Sn", "Se", "Se", "Sn", "Se", "Se", "Sn", "Se", "Se", "Sn", "Se", "Se", "Sn", "Se"], "cell": [[13.206471, 0.0, 0.0], [-6.603236, 11.437138, 0.0], [0.0, 0.0, 23.568431]], "positions": [[-1.522108, 9.089973, 7.001931], [-3.047343, 10.556766, 8.464689], [-3.550956, 8.511172, 9.927617], [2.030839, 8.209949, 7.002283], [0.507973, 9.676543, 8.467191], [0.001116, 7.626054, 9.936627], [5.587817, 7.329385, 7.001354], [4.062721, 8.797549, 8.464812], [3.559097, 6.741889, 9.935112], [9.144585, 6.453095, 7.002467], [7.619033, 7.9181, 8.464839], [7.117339, 5.865241, 9.932976], [-0.507481, 5.573538, 7.002077], [-2.031282, 7.038181, 8.466518], [-2.539596, 4.985629, 9.936602], [3.045099, 4.692625, 7.002533], [1.523079, 6.158569, 8.466894], [1.010202, 4.1059, 9.934648], [6.602672, 3.812395, 7.004444], [5.078221, 5.279133, 8.467967], [4.569312, 3.228005, 9.936251], [10.157129, 2.932848, 7.002311], [8.635327, 4.399307, 8.468649], [8.125924, 2.344132, 9.937374], [0.506366, 2.054169, 7.000421], [-1.01555, 3.519835, 8.465896], [11.677573, 1.46162, 9.928015], [4.063188, 1.174999, 7.00227], [2.539213, 2.639963, 8.466149], [2.026104, 0.589934, 9.923507], [7.61967, 0.291292, 7.003153], [6.095145, 1.75901, 8.469127], [-1.017733, 11.148675, 9.93462], [4.571209, 10.849461, 7.00052], [9.65099, 0.879509, 8.467048], [2.540226, 10.257886, 9.933122], [-5.078606, 9.971323, 7.0], [5.5e-05, 0.000328, 8.463976], [6.098157, 9.380853, 9.921108], [4.712043, 7.795102, 16.567391], [3.611338, 9.700942, 14.986362], [2.508762, 7.797645, 13.401206], [8.013426, 5.886931, 16.567704], [6.914228, 7.793924, 14.987421], [5.807496, 5.888224, 13.402101], [-1.891776, 7.795238, 16.566621], [-2.992058, 9.702429, 14.986721], [-4.096712, 7.789497, 13.407804], [1.411315, 5.887951, 16.565982], [0.309731, 7.795318, 14.983681], [-0.789431, 5.887758, 13.398989], [4.713072, 3.981567, 16.567547], [3.613521, 5.888561, 14.984094], [2.514534, 3.981586, 13.40107], [8.01315, 2.077311, 16.567877], [6.913608, 3.982101, 14.986142], [5.815266, 2.073789, 13.399492], [11.315111, 0.17073, 16.567986], [10.213407, 2.075177, 14.986325], [9.115932, 0.175136, 13.401644], [-1.89218, 3.981961, 16.567084], [-2.991342, 5.88828, 14.984557], [9.113274, 3.983498, 13.399449], [1.411303, 2.076534, 16.56755], [0.309245, 3.981889, 14.984754], [-0.784495, 2.080886, 13.406931], [4.71364, 0.170148, 16.567711], [3.611904, 2.076795, 14.986427], [2.516688, 0.164876, 13.410198], [1.41035, 9.702232, 16.567015], [6.913344, 0.17145, 14.985033], [-0.789374, 9.696822, 13.401407], [-5.192923, 9.700428, 16.568431], [0.310047, 0.170177, 14.987264], [5.809779, 9.704965, 13.413449]]}}, "notes_on_the_results": {"warnings": ["One barrier is too near zero for this method to settle the type of alignment."]}, "run_times": ["r²SCAN+rVV10 relaxation of a free sheet in VASP, on 9×9 k-points (3 atoms): 256 s on 16 vCPUs (AMD EPYC).", "r²SCAN and HSE06 bands of a free sheet in VASP, on 18×18 k-points (3 atoms): 174 s on 16 vCPUs (Intel Xeon).", "r²SCAN bands of a free sheet with spin–orbit coupling in VASP, on 36×36 k-points (3 atoms): 240 s on 16 vCPUs (Intel Xeon).", "r²SCAN+rVV10 relaxation of a free sheet in VASP, on 8×8 k-points (3 atoms): 211 s on 16 vCPUs (AMD EPYC).", "r²SCAN and HSE06 bands of a free sheet in VASP, on 12×12 k-points (3 atoms): 139 s on 16 vCPUs (Intel Xeon).", "r²SCAN bands of a free sheet with spin–orbit coupling in VASP, on 24×24 k-points (3 atoms): 206 s on 16 vCPUs (AMD EPYC).", "r²SCAN+rVV10 search for the stack's spacing in VASP, on 2×2 k-points (75 atoms): 1,579 s on 60 vCPUs (AMD EPYC).", "r²SCAN+rVV10 relaxation of the stack in VASP, on 2×2 k-points (75 atoms): 1,103 s on 60 vCPUs (AMD EPYC).", "r²SCAN+rVV10 energy and dipole of the stack in VASP, on 2×2 k-points (75 atoms): 1,172 s on 60 vCPUs (Intel Xeon).", "r²SCAN+rVV10 energy and dipole of the stack's lower sheet in VASP, on 2×2 k-points (39 atoms): 400 s on 60 vCPUs (AMD EPYC).", "r²SCAN+rVV10 energy and dipole of the stack's upper sheet in VASP, on 2×2 k-points (36 atoms): 316 s on 60 vCPUs (Intel Xeon)."]}